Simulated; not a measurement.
{"formula": "Zr3Ni8Au", "space_group": "P3m1", "property": "orbital make-up of the electronic states", "method": {"name": "r²SCAN, with Löwdin's projections of the states", "program": "our DFT code", "known_error": "In our tests on 61 crystals, our DFT code and VASP agreed within 0.05 eV on a centre and 1 point on a share nine times in ten, but another choice of orbitals often changes a share by 10 to 60% of itself, and typically moves a centre by 0.1 eV, or by 0.3 for an early metal's d and 0.7 for a metal's p."}, "notes": ["Our DFT code projects the states on free atoms' orbitals, made orthogonal by Löwdin's method, and our own script averages over energy, so counts and shares are approximate.", "A shell's centre is the mean energy of the middle 80% of its filled states, over all its element's atoms, and its marks are the means around their 10% and 90% points. Its count includes its share of the bonds, so a formally empty shell has one too.", "Energies are from the Fermi level, and states are counted down to −12 eV, or −17 for Zr 4d. A shell may have gaps between its marks, so its centre is a mean and needn't be a level. Weight in a distant band can pull a mark far out, and the centre too.", "Densities of states are of both spins, and are converged to about 5%, except beside narrow peaks and in dips. Those at the Fermi level are averaged over about 0.1 eV, so beside a steep edge they take in its tail.", "The rest of the states lies in shells that aren't named, such as most elements' outer s, or in no orbital, as between the atoms. Most metals' empty p shells aren't projected on, so their neighbours' counts and shares take in part of that weight.", "These states are calculated without spin–orbit coupling, which would split Au 5d."], "caution": "The crystal's structure or ground state is in some doubt; see the notes after the results.", "values": {"filled_shells": {"Zr 4d": {"electrons_per_atom": 3.2, "centre_eV": -2.8, "lower_mark_eV": -5.4, "upper_mark_eV": -0.6}, "Ni 3d": {"electrons_per_atom": 8.8, "centre_eV": -2.13, "lower_mark_eV": -3.7, "upper_mark_eV": -0.7}, "Au 5d": {"electrons_per_atom": 9.6, "centre_eV": -5.41, "lower_mark_eV": -6.2, "upper_mark_eV": -2.9}}, "states_at_the_fermi_level_per_eV_per_atom": 0.72, "mean_states_per_eV_per_atom_in_ranges_from_the_fermi_level": {"−1.5 to 0 eV": 1.52, "−0.3 to 0 eV": 0.64, "0 to 0.3 eV": 0.72, "0 to 1.5 eV": 0.76}, "shares_at_the_fermi_level_percent": {"Ni 3d": 59, "Zr 4d": 24, "Au 5d": 1, "the rest": 16}, "states_at_the_fermi_level_per_eV_per_atom_of_its_element": {"Zr 4d": 0.7, "Ni 3d": 0.64, "Au 5d": 0.055}}, "structure": {"cell": {"a": 4.836, "c": 7.953}, "sites": [["Zr", "1a", 0, 0, 0], ["Zr", "1a", 0, 0, 0.3871], ["Zr", "1b", "1/3", "2/3", 0.5545], ["Ni", "1c", "2/3", "1/3", 0.4519], ["Ni", "1c", "2/3", "1/3", 0.9588], ["Ni", "3d", 0.4983, 0.5017, 0.211], ["Ni", "3d", 0.8333, 0.1667, 0.7047], ["Au", "1b", "1/3", "2/3", 0.9109]], "relaxed_in": "r²SCAN", "starting_structure": "a calculated one from the Alexandria database"}, "ground_state": {"method": "r²SCAN", "program": "our DFT code", "energy_above_hull_meV_per_atom": 31, "magnetic_order": "ferromagnetic", "kind_of_order_is_decided_in_this_method": false}, "notes_on_the_results": {"notes": ["Within 1.5 eV of the Fermi level the density of states, per eV and atom and averaged over about 0.1 eV, is highest (2.71) at −1.10 eV. Within 1.5 eV of the Fermi level it is lowest (0.50) at +1.30 eV.", "The remaining notes are on the crystal's structure and ground state.", "The magnetic order is undecided, since the lowest states are too close to rank with confidence. DFT often gives a metal weak moments that the real one lacks, so this one's may not be real."]}, "run_times": {"this_property": ["Our DFT code, r²SCAN single point with density of states (12 atoms, 405 k-points, 2,304-point k-mesh for the density of states, spin-polarised): 3.0 min on 16 vCPUs (AMD EPYC)."]}}